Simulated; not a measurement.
{"formula": "Cu2MgSnSe4", "space_group": "I-42m", "property": "elastic stiffness", "method": {"name": "r²SCAN, from the stresses under strains of about 1% with the atoms relaxed, at 0 K", "program": "dft", "known_error": "In our tests of r²SCAN on semiconductors and insulators without moments, the bulk modulus was typically 6% from the measured one (167 crystals), and the shear modulus 4%, mostly too high (57)."}, "notes": ["The constants are the independent ones, in Voigt's notation, with x along a and y in the plane of a and b.", "The first three moduli are a polycrystal's, as Hill's means of Reuss's and Voigt's bounds, and they give the sound speeds and the Debye temperature. The hydrostatic bulk modulus is a single crystal's, in the limit of zero pressure. The minimum conductivity is Cahill's estimate of what vibrations alone would carry in the same solid fully disordered, at high temperature, and isn't the crystal's.", "An elastically stable crystal can still have unstable vibrations.", "The values leave out spin–orbit coupling.", "The remaining notes are on the crystal's structure and ground state.", "r²SCAN puts Cu's and Ag's filled d levels too high, so such a compound's gap is typically 0.6 to 1.1 eV too narrow, and can close."], "values": {"bulk_modulus_GPa": 59.4, "shear_modulus_GPa": 22.2, "young_modulus_GPa": 59.2, "poisson_ratio": 0.33, "elastically_stable": true, "elastic_constants_GPa": {"C11": 76.7, "C12": 52.2, "C13": 49.8, "C33": 77.8, "C44": 30.4, "C66": 33.7}, "density_g_per_cm3": 5.06, "hydrostatic_bulk_modulus_GPa": 59.4, "bulk_modulus_bounds_GPa": [59.4, 59.4], "shear_modulus_bounds_GPa": [20.2, 24.2], "universal_anisotropy_index": 0.99, "bulk_over_shear_modulus": 2.68, "young_moduli_along_x_y_z_GPa": [35.6, 35.6, 39.3], "linear_compressibilities_along_x_y_z_per_TPa": [5.52, 5.52, 5.78], "longitudinal_sound_speed_km_per_s": 4.19, "transverse_sound_speed_km_per_s": 2.09, "mean_sound_speed_km_per_s": 2.35, "debye_temperature_K": 242, "minimum_lattice_thermal_conductivity_W_per_m_K": 0.56}, "measured": ["Measured: density 5.197 g/cm³ (tetragonal, polycrystal, calculated from X-ray cell).", "Measured: density 5.197 g/cm³ (tetragonal, X-ray density)."], "structure": {"cell": {"a": 5.799, "c": 11.425}, "sites": [["Cu", "4d", 0, 0.5, 0.25], ["Mg", "2a", 0, 0, 0], ["Sn", "2b", 0, 0, 0.5], ["Se", "8i", 0.2505, 0.2505, 0.1373]], "relaxed_in": "r²SCAN", "starting_structure": "a calculated one from the Open Quantum Materials Database"}, "ground_state": {"method": "r²SCAN", "program": "dft", "energy_above_hull_meV_per_atom": 20, "magnetic_order": "none"}, "run_times": {"this_property": ["r²SCAN relaxation in a fixed cell for the elastic constants, 4 runs (8 atoms, 12×12×12 k-mesh): from 2.8 min (5 steps) to 6.6 min (6 steps) on 16 vCPUs (AMD EPYC), summing to 19 min."]}}